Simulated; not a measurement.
{"formula": "C16H14O4S2", "space_group": "P-1", "property": "effective masses", "method": {"name": "r²SCAN+rVV10 without spin–orbit coupling or phonons, as the bare bands' conductivity masses, averaged over each edge's carriers at 300 K", "program": "The DFT code and BoltzTraP2 26.3.1"}, "notes": ["A carrier's mass is the harmonic mean over directions.", "The distance to the next band is the least at one k-point, among the states within 0.1 eV of the edge.", "A density-of-states mass gives the effective density of states at 300 K, and can lie under the conductivity mass where a band isn't parabolic.", "Values are capped at 50 mₑ. A heavier mass is only rough, and the interpolation's noise can make it far too light.", "Coordinates of k are in the reciprocal axes of the conventional cell.", "The remaining notes are on the crystal's structure and ground state.", "In a crystal of molecules, the gap in r²SCAN+rVV10 was typically 35 to 45% narrower than by G₀W₀ in our tests."], "caution": "Some of these results are doubtful; see the notes after them.", "structure": {"cell": {"a": 5.995, "b": 7.199, "c": 17.572, "alpha": 83.83, "beta": 85.39, "gamma": 74.91}, "sites": [["C", "2i", -0.007, 0.0398, 0.3972], ["C", "2i", 0.0314, 0.7612, 0.6166], ["C", "2i", 0.1194, 0.3339, 0.4191], ["C", "2i", 0.0876, 0.6586, 0.1908], ["C", "2i", 0.1464, 0.0483, 0.6372], ["C", "2i", 0.1988, 0.6524, 0.6658], ["C", "2i", 0.2202, 0.2632, 0.0738], ["C", "2i", 0.2921, 0.3117, -0.0008], ["C", "2i", 0.3153, 0.9373, 0.6853], ["C", "2i", 0.3116, 0.8334, 0.9705], ["C", "2i", 0.3417, 0.7387, 0.7002], ["C", "2i", 0.3818, 0.884, 0.8959], ["C", "2i", 0.3836, 0.1638, 0.1262], ["C", "2i", 0.42, 0.2846, 0.5032], ["C", "2i", 0.4021, 0.6776, 0.1033], ["C", "2i", 0.4728, 0.7358, 0.0236], ["H", "2i", 0.0959, 0.3273, 0.8138], ["H", "2i", 0.0376, 0.3008, 0.0918], ["H", "2i", 0.1214, 0.2033, 0.6266], ["H", "2i", 0.1213, 0.953, 0.4351], ["H", "2i", 0.1295, 0.8692, 0.988], ["H", "2i", 0.167, 0.3852, 0.9577], ["H", "2i", 0.1158, 0.7502, 0.2328], ["H", "2i", 0.1772, 0.5092, 0.2071], ["H", "2i", 0.2158, 0.4985, 0.6777], ["H", "2i", 0.2553, 0.961, 0.8552], ["H", "2i", 0.3185, 0.3968, 0.5379], ["H", "2i", 0.4685, 0.6521, 0.7388], ["H", "2i", 0.5343, 0.3437, 0.4618], ["H", "2i", 0.4819, 0.8367, 0.4609], ["O", "2i", 0.1112, 0.5054, 0.4097], ["O", "2i", 0.1711, 0.7204, 0.1157], ["O", "2i", 0.269, 0.2068, 0.464], ["O", "2i", 0.4639, 0.4021, 0.8478], ["S", "2i", 0.2668, 0.1127, 0.2194], ["S", "2i", 0.4746, 0.0755, 0.7246]], "relaxed_in": "r²SCAN+rVV10", "starting_structure": "a measured one from the Crystallography Open Database"}, "values": {"electron_mass_mₑ": 23, "electron_masses_by_direction_mₑ": {"at 12° from [110]": 12, "at 2° from [1−10]": 23, "normal to the ab plane": "over 50"}, "electron_density_of_states_mass_mₑ": 9.5, "effective_density_of_conduction_states_at_300_K_per_cm3": 7.3e+20, "conduction_bottom_at": "near k = (0.36, 0, 0.36)", "distance_to_the_next_conduction_band_eV": 0.1, "hole_mass_mₑ": 6.5, "hole_masses_by_direction_mₑ": {"at 11° from [110]": 3.3, "at 22° from [1−10]": 9.2, "normal to the ab plane": 23}, "hole_density_of_states_mass_mₑ": 4.4, "effective_density_of_valence_states_at_300_K_per_cm3": 2.3e+20, "valence_top_at": "zone-boundary point k = (0, 0.5, 0.5)", "distance_to_the_next_valence_band_eV": 0.07}, "ground_state": {"method": "r²SCAN+rVV10", "program": "dft", "energy_above_hull_meV_per_atom": 192, "magnetic_order": "none"}, "notes_on_the_results": {"notes": ["Electrons, whose edge lies at a point near k = (0.36, 0, 0.36): 12.4 mₑ at 12° from [110], 22.7 at 2° from [1−10] and 180 normal to the ab plane, with a harmonic mean of 23.0. Their density-of-states mass, with all bands and valleys, is 9.47 mₑ. At the edge's own wavevector, the next band lies 0.15 eV higher. Among the states within 0.1 eV of the edge, that vertical distance falls to about 0.10 eV.", "HSE06 puts the conduction bottom at zone-boundary point k = (0.5, 0, 0.5), so the electrons' masses may differ from these.", "The remaining notes are on the crystal's structure and ground state.", "The crystal's relaxation moved far from the starting structure.", "Its volume ends 6% smaller and its cell's b ends 6% shorter than in the measured structure from which it began. The calculation leaves out thermal and zero-point expansion."], "on_the_method": {"known_error": "We have no test on crystals of molecules or on bands as narrow as its electrons' and holes', whose masses depend strongly on the functional, and whose real carriers often hop as small polarons."}}, "run_times": {"this_property": ["r²SCAN+rVV10 single point with band energies, 5 runs (72 atoms, 16 k-points): from 8 s (bands at 1 k-point) to 74 s (bands at 320 k-points) on 16 vCPUs, summing to 3.8 min.", "BoltzTraP2, band interpolation and Boltzmann transport (72 atoms, 8 bands, 283 irreducible k-points): 3 s on 4 vCPUs (AMD EPYC).", "Together these used 61 vCPU-minutes."]}}